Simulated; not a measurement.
{"formula": "NaSrBeF5", "space_group": "C2/c", "property": "band gap", "method": {"name": "HSE06, without phonons or spin–orbit coupling, but for the values that name the coupling", "program": "dft"}, "structure": {"cell": {"a": 6.775, "b": 9.474, "c": 6.956, "beta": 106.33}, "sites": [["Na", "4a", 0, 0, 0], ["Sr", "4e", 0, 0.3536, 0.25], ["Be", "4e", 0, 0.6934, 0.25], ["F", "4e", 0, 0.1147, 0.25], ["F", "8f", 0.126, 0.4076, 0.9209], ["F", "8f", 0.1325, 0.2116, 0.655]], "relaxed_in": "r²SCAN", "starting_structure": "a calculated one from the Alexandria database"}, "values": {"band_gap_eV": 8.57, "gap_type": "direct", "valence_top_at": "Γ", "conduction_bottom_at": "Γ", "least_direct_gap_eV": 8.57, "band_gap_with_spin_orbit_eV": 8.57}, "ground_state": {"method": "r²SCAN", "program": "dft", "energy_above_hull_meV_per_atom": 76, "band_gap_eV": 7.19, "magnetic_order": "none"}, "notes_on_the_results": {"notes": ["Spin–orbit coupling doesn't change the gap in r²SCAN on this structure, and so is taken not to change HSE06's."], "on_the_method": {"known_error": "In our tests on 19 halides to which it gave over 6 eV, HSE06 was 2 eV narrower than the measured gap on average."}}, "run_times": {"this_property": ["HSE06 single point with band energies (16 atoms, 24 k-points, bands at 2 k-points): 14 s on 16 vCPUs (Intel Xeon).", "r²SCAN+SOC single point with band energies (16 atoms, 45 k-points, with a search for the band edges over many further k-points): 19 s on 16 vCPUs (Intel Xeon).", "Together these used 8.8 vCPU-minutes.", "Of these, the runs added for a study of the band edges with spin–orbit coupling (methods run: r²SCAN+SOC) used 5.1 vCPU-minutes.", "A calculation may also rest on runs that weren't added for it."]}}